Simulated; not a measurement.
{"material": "amorphous SiO₂/largely crystalline HfO₂ with an oxide layer of 50% Ag and 50% Ge", "family": "dipole layers between amorphous silica and largely crystalline hafnia", "design": {"dopant": "Ag", "codopant": "Ge", "share": 50}, "added_cations_1e14_per_cm2": {"Ag": 3.63, "Ge": 3.63}, "method": "Learned potentials made this structure. NEP89 quenched the two films, and PET-MAD relaxed them, and then, with every mass set to 25 u, melted the middle of the stack at 5000 K, held it at 3200 K for 4.5 ps, cooled it to 1400 K in 9 ps and then to 100 K, and relaxed it. r²SCAN at 500 eV (PAW, Γ point, dipole correction) then relaxed it for up to 12 steps, towards 0.12 eV/Å. Atoms tagged 0 stayed where the potentials put them, and those tagged 2 moved as one body. The undoped stacks' and crystalline oxides' values were calculated beforehand in the DFT code, with the same PAW files. A threshold shift is the vacuum step of a blank, which is the same stack with a layer of HfO₂, less this stack's.", "check_against_measurements": "This method missed its check: for six elements, differences between mean shifts were 0.32 V off, where 0.25 was allowed and predicting no change gives 0.44. That supports a large change's direction, and not its size. The other quantities are unchecked. No measured shift was compared for Ag. No measured shift was compared for Ge.", "limits": "There is no silicon channel, gate metal or fixed charge, and the layer was put at the interface by hand. The potentials have no explicit long-range electrostatics. PET-MAD's energies favour large dipoles more than r²SCAN's do, so it probably exaggerates differences between layers. The slab's free faces can set its gap. The melt's height is fixed by an assumed volume for each oxide, which the added thickness mostly repeats.", "note": "This is one small glass. Its step scatters from glass to glass by 0.6 to 1.2 V, depending on the layer, so only the mean of many is a prediction. A state's shares are as the DFT code divides it among the atoms, and another division would give other shares.", "zero_of_the_shifts": "The blank only adds HfO₂ to HfO₂, which should shift nothing, yet its vacuum step lies 0.26 ± 0.05 V from that of the stack with no layer, for an unknown cause. So the zero of these shifts is unsure by about that much, and those from the blank were mostly more negative than the measured ones.", "threshold_shift_of_all_cells_V": {"mean": -0.768, "standard_error": 0.079, "cells": 123, "mean_from_the_stack_with_no_layer": -0.512}, "r2SCAN": {"vacuum_step_hafnia_less_silica_eV": -0.96, "slab_gap_eV": 2.603, "highest_filled_state_shares": {"O": 0.42, "Si": 0.0, "Hf": 0.03, "Ag": 0.55, "Ge": 0.01}, "lowest_empty_state_shares": {"O": 0.48, "Si": 0.04, "Hf": 0.03, "Ag": 0.4, "Ge": 0.05}, "threshold_shift_V": -0.006, "largest_force_left_eV_per_angstrom": 0.117, "dopants": {"Ag": {"effective_coordination_number": 3.64, "oxygen_bond_angstrom": 2.364, "share_of_its_oxygens_on_Si": 0.29, "share_of_its_oxygens_on_Hf": 0.79}, "Ge": {"effective_coordination_number": 4.08, "oxygen_bond_angstrom": 1.764, "share_of_its_oxygens_on_Si": 0.27, "share_of_its_oxygens_on_Hf": 0.73}}, "Si_O_Si_bridges": 44, "oxygens_on_one_Si": 8, "O_O_bonds": 0}, "HSE06_on_that_structure": {"vacuum_step_hafnia_less_silica_eV": -1.027, "slab_gap_eV": 3.842}, "structure_from_the_learned_potentials": {"cell_angstrom": [10.5, 10.5, 29.0], "elements": "O Si Si Si O O O Si O O O O O O O Si O O Si Si O O Si O O Si O O Si O Si O Si O Si O O O Si O O O O O Si Si O O O Si O O O O Si O O Si O O O O O Si O Si O Si Si Si O O O O Hf O O O Hf Hf O Hf O Hf Hf O O Hf O O O O Hf O O O O Hf Hf O O O Hf O O Hf O O O O Hf O Hf Hf O O Hf Hf Hf O O O O O O O O O Hf O O Hf Hf Hf Hf O O O O Hf O O O O Ag O O O O Ge O Ag Ag Ge O Ge O Ge O O Ag O", "tags": "000101011001010100111011011100010111100000010000100101010111101011000101121212111112222212121112122222221121222112121211212212111121221211222111111111111111111111", "positions_angstrom": [[7.743, 0.365, 5.647], [9.655, 6.299, 8.266], [7.18, 1.645, 6.522], [8.566, 6.95, 11.051], [1.966, 5.513, 5.849], [2.632, 3.982, 9.808], [10.245, 7.582, 7.481], [3.096, 1.382, 11.875], [2.445, 0.176, 10.98], [6.762, 8.245, 5.453], [7.498, 1.3, 8.1], [10.374, 9.929, 10.326], [8.402, 5.485, 7.615], [4.539, 8.254, 14.992], [0.429, 5.288, 8.188], [8.383, 2.058, 12.579], [3.124, 0.401, 6.874], [3.268, 7.054, 7.612], [3.46, 7.088, 14.814], [2.097, 4.025, 11.346], [5.389, 3.682, 13.247], [9.973, 4.476, 5.896], [5.712, 6.068, 10.956], [5.326, 6.708, 12.36], [5.882, 6.712, 7.44], [9.966, 4.745, 12.681], [8.744, 8.442, 11.694], [7.566, 10.132, 10.129], [1.796, 0.036, 7.744], [5.55, 1.588, 6.323], [4.544, 6.226, 8.198], [3.423, 0.657, 13.237], [3.195, 3.532, 8.29], [9.533, 6.772, 9.788], [5.652, 3.118, 11.736], [7.019, 2.277, 11.736], [10.168, 5.016, 14.26], [1.057, 1.199, 8.638], [6.973, 10.341, 8.649], [4.412, 6.795, 5.313], [4.245, 4.676, 7.816], [9.366, 8.758, 5.461], [4.045, 2.17, 8.399], [1.913, 2.493, 11.874], [7.913, 9.271, 6.042], [8.308, 4.665, 6.218], [7.144, 5.593, 5.414], [2.264, 9.379, 8.789], [0.755, 4.871, 11.669], [2.872, 6.86, 6.034], [5.365, 10.351, 8.291], [4.614, 6.513, 9.797], [7.734, 9.245, 7.69], [4.442, 2.112, 11.3], [6.051, 6.814, 5.828], [8.969, 0.605, 12.138], [7.751, 3.126, 6.192], [8.9, 9.922, 11.048], [8.149, 2.057, 14.168], [4.187, 5.678, 14.668], [10.14, 7.805, 14.987], [1.903, 3.441, 7.278], [8.886, 5.878, 12.208], [0.908, 4.65, 6.755], [3.168, 4.681, 12.407], [4.004, 4.352, 13.753], [0.64, 10.018, 6.772], [0.274, 8.526, 6.281], [4.538, 0.976, 7.441], [1.321, 10.437, 9.867], [1.712, 7.989, 5.643], [7.108, 6.698, 10.438], [0.172, 6.064, 17.598], [2.217, 5.8, 21.865], [10.429, 2.299, 19.522], [10.19, 2.305, 21.659], [9.406, 3.264, 12.31], [2.218, 9.3, 21.868], [4.91, 2.253, 19.588], [4.593, 5.813, 19.622], [3.392, 7.51, 19.815], [10.028, 5.686, 19.49], [9.181, 0.841, 18.959], [3.683, 9.299, 23.266], [6.348, 0.556, 22.164], [7.463, 2.307, 21.866], [4.935, 5.805, 21.682], [6.348, 7.554, 22.164], [7.767, 0.618, 16.433], [4.978, 0.553, 23.638], [1.897, 9.858, 15.125], [7.793, 4.056, 23.682], [10.196, 9.458, 19.457], [5.818, 5.772, 17.958], [8.366, 4.436, 16.621], [7.46, 9.306, 21.869], [2.363, 7.531, 13.629], [3.683, 2.299, 23.266], [8.94, 2.304, 23.246], [10.232, 7.554, 23.613], [7.792, 0.557, 23.681], [10.188, 5.803, 21.659], [3.682, 5.799, 23.264], [4.935, 9.305, 21.683], [0.604, 7.499, 19.914], [3.985, 10.202, 14.835], [2.535, 7.549, 23.682], [9.022, 3.769, 19.304], [2.535, 4.049, 23.682], [4.978, 7.551, 23.639], [1.103, 0.549, 22.147], [2.283, 7.161, 16.009], [2.035, 7.532, 18.181], [1.103, 4.049, 22.144], [6.572, 2.276, 18.316], [2.535, 0.549, 23.687], [7.295, 4.227, 18.272], [8.94, 5.803, 23.246], [9.458, 5.899, 15.948], [0.964, 4.197, 19.984], [10.233, 4.051, 23.615], [5.957, 9.317, 17.938], [10.23, 0.554, 23.614], [4.978, 4.053, 23.64], [5.945, 7.528, 19.942], [4.936, 2.306, 21.683], [3.34, 8.947, 17.823], [6.177, 0.48, 20.072], [4.5, 9.302, 19.44], [3.737, 0.688, 19.408], [2.218, 2.298, 21.868], [6.997, 7.521, 18.07], [1.102, 7.55, 22.144], [8.939, 9.304, 23.246], [7.326, 0.312, 18.389], [7.462, 5.805, 21.867], [8.198, 6.139, 18.964], [8.355, 8.94, 18.808], [7.793, 7.554, 23.681], [6.348, 4.055, 22.165], [10.188, 9.304, 21.659], [3.32, 3.32, 14.824], [0.895, 0.538, 20.072], [6.097, 4.17, 20.05], [6.647, 7.111, 14.226], [3.916, 0.968, 16.325], [5.786, 4.431, 10.804], [2.833, 5.576, 18.274], [5.879, 0.272, 14.428], [2.422, 3.908, 18.679], [3.984, 3.225, 17.761], [8.832, 9.429, 15.631], [3.406, 7.896, 11.553], [4.27, 2.647, 16.141], [7.822, 7.139, 16.205], [6.883, 1.453, 15.178], [3.571, 3.873, 20.034], [1.262, 8.297, 14.909], [5.975, 2.848, 15.784], [0.633, 9.008, 17.816], [1.936, 0.462, 17.54], [1.302, 2.699, 18.047]]}, "structure_after_r2SCAN": {"cell_angstrom": [10.5, 10.5, 29.0], "elements": "O Si Si Si O O O Si O O O O O O O Si O O Si Si O O Si O O Si O O Si O Si O Si O Si O O O Si O O O O O Si Si O O O Si O O O O Si O O Si O O O O O Si O Si O Si Si Si O O O O Hf O O O Hf Hf O Hf O Hf Hf O O Hf O O O O Hf O O O O Hf Hf O O O Hf O O Hf O O O O Hf O Hf Hf O O Hf Hf Hf O O O O O O O O O Hf O O Hf Hf Hf Hf O O O O Hf O O O O Ag O O O O Ge O Ag Ag Ge O Ge O Ge O O Ag O", "tags": "000101011001010100111011011100010111100000010000100101010111101011000101121212111112222212121112122222221121222112121211212212111121221211222111111111111111111111", "positions_angstrom": [[7.743, 0.365, 5.647], [9.655, 6.299, 8.266], [7.18, 1.645, 6.522], [8.533, 6.88, 11.058], [1.966, 5.513, 5.849], [2.622, 3.957, 9.798], [10.245, 7.582, 7.481], [3.039, 1.291, 11.868], [2.375, 0.072, 11.008], [6.762, 8.245, 5.453], [7.498, 1.3, 8.1], [10.325, 9.897, 10.289], [8.402, 5.485, 7.615], [4.43, 8.07, 14.905], [0.429, 5.288, 8.188], [8.303, 1.981, 12.532], [3.124, 0.401, 6.874], [3.268, 7.054, 7.612], [3.381, 6.876, 14.763], [2.059, 3.942, 11.325], [5.323, 3.505, 13.229], [9.973, 4.476, 5.896], [5.657, 5.982, 10.965], [5.261, 6.602, 12.374], [5.882, 6.712, 7.44], [9.926, 4.633, 12.644], [8.71, 8.379, 11.678], [7.532, 10.084, 10.126], [1.796, 0.036, 7.744], [5.55, 1.588, 6.323], [4.544, 6.226, 8.198], [3.364, 0.609, 13.248], [3.195, 3.532, 8.29], [9.496, 6.757, 9.781], [5.584, 3.006, 11.697], [6.967, 2.192, 11.639], [10.133, 4.831, 14.227], [1.057, 1.199, 8.638], [6.973, 10.341, 8.649], [4.412, 6.795, 5.313], [4.245, 4.676, 7.816], [9.366, 8.758, 5.461], [4.045, 2.17, 8.399], [1.858, 2.403, 11.816], [7.913, 9.271, 6.042], [8.308, 4.665, 6.218], [7.144, 5.593, 5.414], [2.264, 9.379, 8.789], [0.707, 4.77, 11.629], [2.872, 6.86, 6.034], [5.365, 10.351, 8.291], [4.601, 6.492, 9.795], [7.734, 9.245, 7.69], [4.385, 1.99, 11.254], [6.051, 6.814, 5.828], [8.916, 0.526, 12.14], [7.751, 3.126, 6.192], [8.865, 9.857, 11.041], [8.0, 1.997, 14.105], [4.15, 5.482, 14.675], [10.046, 7.589, 14.929], [1.903, 3.441, 7.278], [8.88, 5.807, 12.198], [0.908, 4.65, 6.755], [3.122, 4.553, 12.409], [3.94, 4.171, 13.749], [0.64, 10.018, 6.772], [0.274, 8.526, 6.281], [4.538, 0.976, 7.441], [1.282, 10.403, 9.858], [1.712, 7.989, 5.643], [7.071, 6.596, 10.478], [0.073, 5.823, 17.546], [2.109, 5.563, 21.797], [10.322, 2.048, 19.448], [10.082, 2.068, 21.59], [9.33, 3.176, 12.249], [2.11, 9.064, 21.8], [4.807, 2.018, 19.525], [4.497, 5.575, 19.555], [3.299, 7.282, 19.751], [9.924, 5.443, 19.434], [9.083, 0.597, 18.865], [3.576, 9.062, 23.197], [6.24, 0.319, 22.095], [7.355, 2.071, 21.798], [4.828, 5.569, 21.613], [6.24, 7.317, 22.096], [7.674, 0.432, 16.352], [4.871, 0.316, 23.57], [1.817, 9.613, 14.962], [7.686, 3.819, 23.614], [10.092, 9.221, 19.385], [5.723, 5.543, 17.891], [8.255, 4.224, 16.545], [7.353, 9.069, 21.8], [2.271, 7.242, 13.565], [3.576, 2.062, 23.197], [8.832, 2.068, 23.178], [10.125, 7.318, 23.545], [7.684, 0.32, 23.613], [10.081, 5.567, 21.59], [3.575, 5.563, 23.195], [4.827, 9.068, 21.614], [0.506, 7.265, 19.848], [3.902, 10.023, 14.775], [2.428, 7.312, 23.614], [8.93, 3.529, 19.215], [2.428, 3.813, 23.613], [4.871, 7.314, 23.571], [0.996, 0.313, 22.078], [2.2, 6.942, 15.954], [1.941, 7.303, 18.127], [0.996, 3.812, 22.076], [6.464, 2.04, 18.251], [2.427, 0.312, 23.618], [7.195, 3.988, 18.202], [8.832, 5.566, 23.178], [9.368, 5.678, 15.908], [0.866, 3.955, 19.923], [10.126, 3.814, 23.546], [5.863, 9.077, 17.864], [10.123, 0.317, 23.546], [4.871, 3.816, 23.572], [5.849, 7.293, 19.879], [4.828, 2.069, 21.614], [3.23, 8.736, 17.762], [6.093, 0.246, 19.998], [4.405, 9.072, 19.369], [3.641, 0.452, 19.374], [2.11, 2.061, 21.8], [6.911, 7.288, 18.032], [0.995, 7.314, 22.076], [8.832, 9.067, 23.178], [7.225, 0.08, 18.311], [7.355, 5.568, 21.799], [8.094, 5.895, 18.936], [8.251, 8.71, 18.757], [7.686, 7.317, 23.612], [6.24, 3.818, 22.096], [10.081, 9.067, 21.59], [3.219, 3.139, 14.79], [0.787, 0.301, 20.006], [5.995, 3.939, 19.975], [6.575, 6.894, 14.226], [3.822, 0.754, 16.281], [5.684, 4.348, 10.8], [2.73, 5.345, 18.226], [5.807, 0.088, 14.356], [2.318, 3.678, 18.637], [3.873, 3.008, 17.716], [8.759, 9.232, 15.587], [3.391, 7.866, 11.61], [4.158, 2.44, 16.099], [7.749, 6.931, 16.165], [6.786, 1.289, 15.112], [3.466, 3.638, 19.994], [1.178, 8.045, 14.826], [5.859, 2.656, 15.748], [0.514, 8.763, 17.737], [1.778, 0.246, 17.433], [1.209, 2.464, 17.992]]}, "run_times": ["melt and quench of 2 cells with the learned potential PET-MAD, 64 runs (162 atoms): 2,078 to 6,622 s each on 4 vCPUs (AMD EPYC, Intel Xeon).", "r²SCAN relaxation, 127 runs (162 atoms): 109 to 910 s each on 16 vCPUs (AMD EPYC, Intel Xeon).", "HSE06 single point, 3 runs (162 atoms): 580 to 706 s each on 16 vCPUs (AMD EPYC)."]}